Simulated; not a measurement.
{"formula": "Cs2NaTbBr6", "space_group": "Fm-3m", "property": "effective masses", "method": {"name": "r²SCAN+rVV10 without spin–orbit coupling or phonons, as the bare bands' conductivity masses, averaged over each edge's carriers at 300 K", "program": "Our DFT code and BoltzTraP2 26.3.1", "known_error": "We have no test with 4f electrons in the core, and in our tests against HSE06 with spin–orbit coupling, r²SCAN's mean masses were 8% off for the electrons of 12 semiconductors and 13% off for the holes of nine, which were mostly too light."}, "notes": ["The distance to the next band is the least at one k-point, among the states within 0.1 eV of the edge.", "Real 4f levels, which are left out, can lie within the gap, and then take the place of a band edge.", "Spin–orbit coupling splits a degenerate valence top, and in our tests on nine cubic crystals made the holes' density-of-states mass 1.8 times lighter.", "The remaining notes are on the crystal's structure and ground state.", "Tb is calculated as trivalent, with its 4f electrons held in the core, so their moment and levels are left out. Its PAW file is pslibrary's, regenerated with an added f projector that was set by agreement with VASP.", "The gap in r²SCAN+rVV10 is usually too narrow, but the 4f levels that are left out, above all Pr's and Tb's, can really lie inside a wide gap, and make the real one narrower still."], "values": {"electron_mass_mₑ": 1.5, "electron_density_of_states_mass_mₑ": 3.7, "effective_density_of_conduction_states_at_300_K_per_cm3": 1.8e+20, "conduction_bottom_at": "Γ", "distance_to_the_next_conduction_band_eV": 0.0, "hole_mass_mₑ": 1.8, "hole_density_of_states_mass_mₑ": 7.0, "effective_density_of_valence_states_at_300_K_per_cm3": 4.6e+20, "valence_top_at": "Γ", "distance_to_the_next_valence_band_eV": 0.0}, "structure": {"cell": {"a": 11.227}, "sites": [["Cs", "8c", 0.25, 0.25, 0.25], ["Na", "4a", 0, 0, 0], ["Tb", "4b", 0.5, 0.5, 0.5], ["Br", "24e", 0.2528, 0, 0]], "relaxed_in": "r²SCAN+rVV10", "starting_structure": "a calculated one from the Open Quantum Materials Database"}, "ground_state": {"method": "r²SCAN+rVV10", "program": "our DFT code", "energy_above_hull_meV_per_atom": 0, "magnetic_order_without_4f_moments": "none"}, "notes_on_the_results": {"notes": ["Three bands meet at the conduction bottom, to within 5 meV.", "Three bands meet at the valence top, to within 5 meV."]}, "run_times": {"this_property": ["Our DFT code, r²SCAN+rVV10 single point with band energies, 3 runs (10 atoms, 3×3×3 k-mesh): from 7 s (bands at 1 k-point) to 13 s (bands at 16 k-points) on 4 vCPUs (Intel Xeon), summing to 32 s.", "Our DFT code, r²SCAN+rVV10 single point with band energies, 4 runs (10 atoms, 3×3×3 k-mesh): from 8 s (bands at 76 k-points) to 28 s (bands at 320 k-points) on 16 vCPUs (Intel Xeon), summing to 65 s.", "BoltzTraP2, band interpolation and Boltzmann transport (10 atoms, 10 bands, 242 irreducible k-points): 15 s on 4 vCPUs (Intel Xeon).", "Together these used 20 vCPU-minutes."]}}